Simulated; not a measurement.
{"formula": "Y2Ir2Al3", "space_group": "C2/m", "property": "relaxed structure and formation energy", "method": {"name": "r²SCAN", "program": "dft", "known_error": "On alloys and other crystals with few anions or none in our tests, it missed measured formation enthalpies by 0.05 eV per atom and volumes by 1.5% on average. Its competing phases and elements may have used any of our builds. Put on one zero, their energies agreed within 0.13 meV per atom in nine of ten, but about one magnetic run in fifty ended in another state."}, "notes": ["A learned potential took the relaxation's first steps, and DFT finished it. No distortion of lower symmetry was looked for, except any that an order of spins or orbitals brings, so the crystal may be unstable against one.", "The values with spin–orbit coupling rest on a further run, with no atom moved. All the others leave it out.", "The hull is built from a list of measured and predicted phases of these elements, in the same method. Most of those were relaxed by a learned potential and then loosely by DFT, which in a few left the potential's cell as it was.", "In our tests the cohesive energies of 22 transition metals missed by 0.4 eV per atom on average, and a compound carries its elements' errors in proportion.", "The states at the Fermi level are averaged over about 0.1 eV.", "A label such as Al1 counts that element's sites, in the structure's order.", "The formation energy is relative to hcp Y (ferromagnetic in r²SCAN, unlike the real metal; the moments lower that metal by about 40 meV per Y atom), fcc Ir and fcc Al.", "Our list of phases has no other structure of this formula, so none was compared."], "structure": {"cell": {"a": 10.269, "b": 4.105, "c": 7.029, "beta": 115.38}, "sites": [["Y", "4i", 0.3556, 0, 0.2273], ["Ir", "4i", 0.365, 0, 0.7969], ["Al", "2a", 0, 0, 0], ["Al", "4i", 0.1447, 0, 0.4393]], "relaxed_in": "r²SCAN", "before_relaxation": {"source": "a calculated one from the Alexandria database", "space_group": "C2/m", "cell": {"a": 10.241, "b": 4.139, "c": 7.036, "beta": 114.93}, "sites": [["Y", "4i", 0.355, 0, 0.2259], ["Ir", "4i", 0.3641, 0, 0.7959], ["Al", "2a", 0, 0, 0], ["Al", "4i", 0.1417, 0, 0.4402]]}}, "values": {"formation_energy_eV_per_atom": -0.952, "energy_above_hull_meV_per_atom": 34, "cohesive_energy_eV_per_atom": 5.7, "band_gap_eV": 0.0, "states_at_fermi_level_per_eV_per_atom": 0.46, "unenhanced_sommerfeld_coefficient_mJ_per_K2_per_mol_of_atoms": 1.07, "density_g_per_cm3": 7.98, "volume_Å3_per_atom": 19.12, "magnetic_order": "none", "formation_energy_with_spin_orbit_eV_per_atom": -0.947, "band_gap_with_spin_orbit_eV": 0.0, "states_at_fermi_level_with_spin_orbit_per_eV_per_atom": 0.44, "dimensions_of_bonding": 3, "is_polar": false, "nearest_neighbours_Å": {"Ir–Al": 2.54, "Y–Ir": 2.95}, "neighbours": {"Y": "4 Ir (1 at 2.95, 2 at 3.01 and 1 at 3.07 Å), 8 Al at 3.11 to 3.38 Å and 3 Y (2 at 3.63 and 1 at 3.71 Å)", "Ir": "5 Al (2 at 2.54, 1 at 2.56 and 2 at 2.61 Å), 4 Y (1 at 2.95, 2 at 3.01 and 1 at 3.07 Å) and 1 Ir at 3.01 Å", "Al1": "4 Ir at 2.54 Å, 2 Al at 2.79 Å and 6 Y (2 at 3.30 and 4 at 3.32 Å) [distorted icosahedron]", "Al2": "3 Ir (1 at 2.56 and 2 at 2.61 Å), 3 Al (1 at 2.79 and 2 at 2.84 Å) and 5 Y (1 at 3.11, 2 at 3.12 and 2 at 3.38 Å)"}, "lowest_mixture_of_other_formulas": [{"formula": "YIrAl", "space_group": "Pnma", "share_of_atoms": 0.429, "formation_energy_eV_per_atom": -1.014, "structure_is_by_analogy": true}, {"formula": "Y6Ir5Al7", "space_group": "P6_3/mcm", "share_of_atoms": 0.321, "formation_energy_eV_per_atom": -0.984, "structure_is_by_analogy": true}, {"formula": "Y2Ir3Al9", "space_group": "Cmcm", "share_of_atoms": 0.25, "formation_energy_eV_per_atom": -0.941, "structure_is_from": "the Materials Project"}], "energy_above_that_mixture_meV_per_atom": 34}, "notes_on_the_results": {"notes": ["The relaxed crystal is itself among the listed phases, one from Alexandria.", "No lower state came from starting with parallel or opposed spins."]}, "run_times": {"relaxation_and_ground_state": ["The learned potential PET-MAD, first guess at the structure, which DFT may not use (7 atoms): 11 s on 4 vCPUs (Intel Xeon).", "r²SCAN single point, 8 runs (7 atoms): from 8 s (72 k-points, spin-polarised) to 23 s (240 k-points, spin-polarised, light settings) on 4 vCPUs (AMD EPYC), summing to 1.8 min.", "r²SCAN single point, 5 runs: from 8 s (7 atoms, 735 k-points) to 14 s (14 atoms, 120 k-points, spin-polarised, light settings) on 16 vCPUs (AMD EPYC), summing to 53 s.", "r²SCAN relaxation, 2 runs (7 atoms, 6 steps): 9 s (288 k-points) and 13 s (735 k-points) on 16 vCPUs (AMD EPYC).", "r²SCAN single point with band energies (7 atoms, 384 k-points, bands at 418 k-points): 10 s on 16 vCPUs (AMD EPYC).", "r²SCAN single point with density of states (7 atoms, 144 k-points, 1,152-point k-mesh for the density of states): 9 s on 16 vCPUs (AMD EPYC).", "r²SCAN+SOC single point with density of states (7 atoms, 144 k-points, 1,152-point k-mesh for the density of states): 20 s on 16 vCPUs (AMD EPYC).", "Together these used 38 vCPU-minutes."]}}